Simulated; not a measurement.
{"formula": "NbPt12In3", "space_group": "P4/mmm", "property": "optical response and colour of a metal", "method": {"name": "r²SCAN", "program": "dft", "known_error": "In our tests on 21 metals, its reflectance near 633 nm missed the measured one by 4 percentage points in the median, but by 19 to 28 in copper, TiN and AuAl₂, and in an earlier test by 38 in VN."}, "notes": ["The spectrum is that of independent particles, without local fields or spin–orbit coupling. The free electrons' damping isn't calculated, but taken as 0.1 eV. The transitions between bands are smeared by 0.1 eV, and their lifetimes, which would smooth peaks and dips, are left out.", "A reflectance is a flat surface's at normal incidence, and the colour is that of its mirror reflection in daylight. They and ε are means over polarisations. The film is free-standing and has that mean ε, and the sunlight is AM1.5G. The sphere is far smaller than the wavelength, and a value for a range is a mean over photon energy.", "The lowest plasmon is taken as the first energy at which ε₁ rises through zero with an ε₂ under 2, or under 5 if that zero is sharp. The strongest peak of energy loss can lie far higher. Over 8 eV ε₁ often grazes zero, so the plasmon can be many eV wide, and another zero could have counted. Its energy hasn't been tested against measurement."], "values": {"unscreened_plasma_energy_of_free_electrons_eV": 2.88, "least_unscreened_plasma_energy_over_polarisations_eV": 2.67, "polarisation_of_plasmon_and_onset": "across c", "lowest_plasmon_eV": 23.21, "interband_onset_eV": null, "reflectance_percent": {"450 nm": 59, "550 nm": 65, "633 nm": 64, "650 nm": 64}, "permittivity_at_633_nm": {"ε1": 2.2, "ε2": 43}, "interband_ε2": {"0.5 eV": 34, "0.75 eV": 37, "1 eV": 36, "1.25 eV": 42, "1.5 eV": 43, "2 eV": 42, "3 eV": 20, "5 eV": 6.9}, "colour_CIELAB": {"L*": 84, "a*": -2, "b*": 5, "C*": 5}, "sunlight_absorbed_by_an_opaque_piece_percent": 38, "daylight_through_a_10_nm_film_percent": 12, "width_of_hyperbolic_range_eV": 0.0, "absorption_of_a_small_sphere_in_water_um2_per_um3": {"400 to 700 nm": 10, "700 to 1350 nm": 2.7}, "mean_interband_ε2_from_800_to_2500_nm": 39}, "structure": {"cell": {"a": 4.006, "c": 15.991}, "sites": [["Nb", "1a", 0, 0, 0], ["Pt", "1c", 0.5, 0.5, 0], ["Pt", "1d", 0.5, 0.5, 0.5], ["Pt", "2h", 0.5, 0.5, 0.2464], ["Pt", "4i", 0, 0.5, 0.1187], ["Pt", "4i", 0, 0.5, 0.3745], ["In", "1b", 0, 0, 0.5], ["In", "2g", 0, 0, 0.2514]], "relaxed_in": "r²SCAN", "starting_structure": "a calculated one from the Alexandria database"}, "ground_state": {"method": "r²SCAN", "program": "dft", "energy_above_hull_meV_per_atom": 0, "magnetic_order": "none"}, "notes_on_the_results": {"notes": ["The free electrons' plasma energy is 2.88 eV (3.0 across c and 2.7 along c). The plasmon is given for light polarised across c, where the crystal conducts best. That polarisation's ε₁ first rises through zero at 0.47 eV, but with an ε₂ of 43 that is too damped to count as a plasmon. The lowest zero that is sharp, or has little loss, is the plasmon at 23.21 eV.", "Up to 8 eV, the mean ε₂ of the transitions between bands has a local peak of 46 at 1.4 eV. For light polarised across c, the ε₂ of the transitions between bands is already over 1 at 0.3 eV, the lowest energy that is looked at, so no onset is given. A clear window, in which it stays under 1 just above the plasmon, is looked for only where the plasmon lies under 5 eV.", "At 633 nm, by axis, ε is 3.5 + 44i across c and −0.52 + 40i along c.", "The absorption of a small sphere of it in water has no strong, clear peak between 0.5 and 5 eV, but rises to 71 μm² per μm³ by 5 eV. The sphere's plasmon needs ε₁ near −3.5 and a small ε₂.", "From 6.77 eV to 7.21 eV, ε₁ is negative for one polarisation and positive for another, and that is the widest of several such stretches. But to count as hyperbolic it has to be larger in size than ε₂ in both, and no such range is 0.05 eV wide. Within that stretch it comes nearest at 7.04 eV, where ε is −0.30 + 5.8i across c and 0.31 + 6.1i along c."]}, "run_times": {"this_property": ["r²SCAN single point with independent-particle optics (16 atoms, 256 k-points, 128-point k-mesh for the optics, 279 bands, k·p interpolation between the k-points): 3.3 min on 4 vCPUs (AMD EPYC)."]}}